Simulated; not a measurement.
{"formula": "LaFeRuP2", "space_group": "I-4m2", "property": "magnetic moments under pressure", "method": {"name": "r²SCAN, from cells of slightly less and more volume with the shape and atoms relaxed, at 0 K", "program": "dft", "known_error": "In our tests of r²SCAN on three strongly magnetic metals, the net moment's fall with pressure was within 12% of the measured one in two of them, but three times too small in YFe₂, and in 29 crystals whose d ln m/d ln V was 1 or more, another meta-GGA found no magnetic order in half, and typically differed by a factor of two in the rest."}, "notes": ["The remaining notes are on the crystal's structure and ground state.", "r²SCAN puts the magnetic metals Cr, Fe and Co too low in energy beside many of their compounds, so one that has been made can seem unstable, most of all where that element is among its competing phases.", "r²SCAN can give a metal moments that are too large, or that the real one lacks, and can choose the wrong order."], "values": {"log_moment_slope_with_log_volume": null, "hydrostatic_bulk_modulus_GPa": 90.8}, "structure": {"cell": {"a": 3.911, "c": 11.102}, "sites": [["La", "2a", 0, 0, 0], ["Fe", "2c", 0, 0.5, 0.25], ["Ru", "2d", 0, 0.5, 0.75], ["P", "4e", 0, 0, 0.3528]], "relaxed_in": "r²SCAN", "starting_structure": "a calculated one from the Alexandria database"}, "ground_state": {"method": "r²SCAN", "program": "dft", "energy_above_hull_meV_per_atom": 59, "magnetic_order": "antiferromagnetic"}, "notes_on_the_results": {"notes": ["With 2% less and more volume (steps of 0.02 in ln V), and the shape and atoms relaxed, in the same magnetic order, the pressure changes by +1.87 and −1.77 GPa, which is a bulk modulus of 90.8 GPa. Each 1% of volume changes a by 0.10% and c by 0.79%.", "The moments are lost when squeezed, so no slope is given. From the squeezed cell to the stretched one, the integral of the spin density's size is 0.014, 0.245 and 0.340 μB per atom."]}, "run_times": {"this_property": ["r²SCAN relaxation in a fixed cell, 8 runs (10 atoms, 540 k-points, spin-polarised): from 64 s (2 steps) to 4.8 min (3 steps) on 16 vCPUs, summing to 16 min."]}}